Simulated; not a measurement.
{"formula": "Dy2Te5O13", "space_group": "P-1", "property": "refractive index and optical absorption", "method": {"name": "r²SCAN+rVV10 by independent particles, moved to HSE06's gap, without excitons, local fields, phonons or spin–orbit coupling", "program": "our DFT code", "known_error": "We have no test with 4f electrons held in the core, and in our tests on 54 other crystals with direct gaps over 1.2 eV, it missed the refractive index measured below the gap by 3% on average."}, "notes": ["Local fields would lower the index and the absorption most for light polarised perpendicular to its layers. In our tests on four layered semiconductors, that index less the one within the layers was 0.2 to 0.6 too high, so a large birefringence may be half the real one, and a small one many times too small or of the wrong sign. If p, d or f levels of Te form a band edge, spin–orbit coupling mixes them, which can brighten a weak or forbidden transition, though not one that parity forbids, and can shrink the spread between polarisations. The 4f electrons of Dy are held in the core, so every transition from or to them is missing, and the real crystal can absorb light below these onsets.", "Coordinates of k are in the reciprocal axes of the conventional cell.", "The remaining notes are on the crystal's structure and ground state.", "Dy is calculated as trivalent, with its 4f electrons held in the core, so their moment and levels are left out. Its PAW file is pslibrary's, regenerated with an added f projector that was set by agreement with VASP.", "The gap in r²SCAN+rVV10 is usually too narrow, but the 4f levels that are left out, above all Pr's and Tb's, can really lie inside a wide gap, and make the real one narrower still.", "The ground state's values with spin–orbit coupling are our DFT code's without it, plus the changes that VASP finds in r²SCAN, since our DFT code can't add it with our PAW files that hold 4f electrons in the core."], "values": {"refractive_index_at_long_wavelengths": 2.08, "electronic_permittivity": 4.33, "refractive_index_at_589_nm": 2.14, "refractive_index_at_589_nm_by_polarisation": {"at 40° from c": 2.11, "at 15° from b": 2.14, "at 38° from a": 2.18}, "birefringence_at_long_wavelengths": 0.064, "birefringence_at_589_nm": 0.073, "abbe_number": 25, "onset_of_direct_absorption_at_1_per_μm_eV": 4.27, "onset_above_band_gap_eV": 0.09, "onset_of_direct_absorption_at_10_per_μm_eV": 4.47, "direct_absorption_at_589_nm_per_μm": 0, "efficiency_of_an_ideal_solar_cell_0.5_μm_thick_by_direct_absorption_percent": 0.0}, "structure": {"cell": {"a": 6.933, "b": 8.575, "c": 10.477, "alpha": 88.89, "beta": 86.71, "gamma": 74.99}, "sites": [["Dy", "2i", 0.0034, 0.2652, 0.2636], ["Dy", "2i", 0.4474, 0.4721, 0.3205], ["Te", "2i", 0.1237, 0.3464, 0.6071], ["Te", "2i", 0.1556, 0.8056, 0.1354], ["Te", "2i", 0.2743, 0.3944, 0.9815], ["Te", "2i", 0.2916, 0.8811, 0.4708], ["Te", "2i", 0.4321, 0.9039, 0.8038], ["O", "2i", 0.0466, 0.3494, 0.063], ["O", "2i", 0.0595, 0.0175, 0.1915], ["O", "2i", 0.0609, 0.8195, 0.5319], ["O", "2i", 0.0624, 0.2686, 0.7805], ["O", "2i", 0.1217, 0.49, 0.3933], ["O", "2i", 0.2361, 0.4946, 0.6844], ["O", "2i", 0.3113, 0.7338, 0.7911], ["O", "2i", 0.3299, 0.7427, 0.2688], ["O", "2i", 0.3339, 0.2231, 0.2777], ["O", "2i", 0.3353, 0.514, 0.1149], ["O", "2i", 0.3412, 0.9835, 0.6252], ["O", "2i", 0.4606, 0.1928, 0.0175], ["O", "2i", 0.4649, 0.6733, 0.4963]], "relaxed_in": "r²SCAN+rVV10", "starting_structure": "a measured one from the Crystallography Open Database"}, "ground_state": {"method": "r²SCAN+rVV10", "program": "our DFT code", "energy_above_hull_meV_per_atom": 7, "magnetic_order_without_4f_moments": "none"}, "notes_on_the_results": {"notes": ["Every transition is moved up by 0.78 eV, which makes the least direct gap 4.27 eV, as in HSE06. The band gap in HSE06 is 4.18 eV, and without phonons nothing is absorbed between the two.", "The transition across r²SCAN+rVV10's least direct gap, at a point near k = (0.48, 0.08, −0.05), is weak: its Kane energy 2|p|²/m is 0.52 eV, as a mean over polarisations. The first transition at that point whose mean Kane energy is 1 eV or more lies 0.43 eV higher.", "Some polarisation reaches 1 per μm at 4.27 eV, and at 4.45 eV all of them do, a spread of 0.19 eV. The first polarisation lies at 41° from c and the last at 29° from b, 88° apart.", "Up to 11 eV, the mean ε₂, smoothed by 0.1 eV, has peaks of 5.5 at 6.6 eV and 4.6 at 9.0 eV.", "The onsets share the error of HSE06's gap. In our tests on crystals other than halides to which it gave 4 to 6 eV, HSE06 missed 14 measured band gaps by 0.4 eV on average, nearly always too narrow, and 28 edges of absorption by as much, either way."]}, "run_times": {"this_property": ["Our DFT code, HSE06 single point with band energies (40 atoms, 12 k-points, bands at 8 k-points): 5.8 min on 32 vCPUs (AMD EPYC).", "Our DFT code, r²SCAN+rVV10 single point with independent-particle optics (40 atoms, 32 k-points, 16-point k-mesh for the optics, 325 bands, k·p interpolation between the k-points): 86 s on 16 vCPUs (AMD EPYC).", "Our DFT code, r²SCAN+rVV10 single point with independent-particle optics (40 atoms, 32 k-points, 1 k-point for the optics, 84 empty bands): 48 s on 16 vCPUs (AMD EPYC).", "Together these used 3.7 vCPU-hours."]}}